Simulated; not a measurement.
{"formula": "Ag2CoAlF7", "space_group": "P-1", "property": "magnetic ordering temperature, exchange couplings and magnons", "method": {"name": "r²SCAN+U (U = 2.3 eV on Co) fit to collinear orders' energies, with a classical Monte Carlo", "program": "The DFT code and UppASD 6.0.2", "known_error": "On oxides and fluorides with a U it was mostly too low, and came within a quarter of the measured ordering temperature for 7 of 9 in our first test but only 1 of 11 in a second, where it gave 0.1 to 2 times the measured one, and it was far too high for a ferromagnetic iodide."}, "notes": ["The couplings are from the energies of collinear orders, with the relaxed crystal held. 16 runs were made, in cells of up to 44 atoms. The k-meshes have 24 to 48 points.", "The Curie–Weiss temperature is much rougher than an ordering temperature, and can have the wrong sign where couplings compete.", "A coupling's neighbours are the number of such pairs that an atom of its first site has, on average.", "With the same couplings, quantum spins S would have mean-field and Curie–Weiss temperatures (S + 1)/S times as large as these classical ones.", "With a U the couplings and magnons may still be too strong. Classical spins order too low, which can hide that in the temperature.", "An element's sites are numbered as they come in the structure.", "The remaining notes are on the crystal's structure and ground state.", "In our tests on five chlorides and bromides, the gap in r²SCAN with a U was up to 1.5 eV too narrow. We have tested no fluoride, whose gap may be several eV too narrow.", "r²SCAN+U can choose the wrong magnetic order, or give one to a crystal that really has none.", "With a U, an order of the d orbitals can distort a crystal far more than it really does."], "values": {"curie_temperature_K": 7.9, "mean_field_temperature_K": 19, "curie_weiss_temperature_K": -19, "model_keeps_the_order": true, "magnon_bandwidth_meV": 3.4, "mean_spins_with_what_they_induce_μB": {"Co2": 3.0, "Co1": 3.0}, "chief_couplings": [{"pair": "Co2–Co1", "distance_Å": 3.61, "neighbours": 2, "spins": "opposed", "J_meV": -2.24}, {"pair": "Co2–Co1", "distance_Å": 6.33, "neighbours": 4, "spins": "opposed", "J_meV": -0.13}, {"pair": "Co2–Co2", "distance_Å": 7.21, "neighbours": 2, "spins": "parallel", "J_meV": 0.02}, {"pair": "Co1–Co1", "distance_Å": 7.21, "neighbours": 2, "spins": "parallel", "J_meV": 0.01}, {"pair": "Co1–Co1", "distance_Å": 7.26, "neighbours": 2, "spins": "parallel", "J_meV": -0.01}]}, "structure": {"cell": {"a": 7.215, "b": 7.265, "c": 7.282, "alpha": 88.21, "beta": 60.38, "gamma": 60.71}, "sites": [["Ag", "1a", 0, 0, 0], ["Ag", "1b", 0, 0, 0.5], ["Ag", "1c", 0, 0.5, 0], ["Ag", "1d", 0.5, 0, 0], ["Co", "1g", 0, 0.5, 0.5], ["Co", "1h", 0.5, 0.5, 0.5], ["Al", "1e", 0.5, 0.5, 0], ["Al", "1f", 0.5, 0, 0.5], ["F", "2i", 0.1293, 0.6218, 0.6203], ["F", "2i", 0.2335, 0.1835, 0.4815], ["F", "2i", 0.2657, 0.7945, 0.1255], ["F", "2i", 0.2726, 0.4348, 0.1811], ["F", "2i", 0.3116, 0.127, 0.7951], ["F", "2i", 0.3852, 0.8204, 0.5623], ["F", "2i", 0.3985, 0.5125, 0.8163]], "relaxed_in": "r²SCAN+U (U = 2.3 eV on Co)", "starting_structure": "a calculated one from the Materials Cloud three-dimensional crystals database, as copied in the data set Massive Atomic Diversity"}, "ground_state": {"method": "r²SCAN+U", "program": "dft", "energy_above_hull_meV_per_atom": 6, "magnetic_order": "ferrimagnetic"}, "notes_on_the_results": {"notes": ["They are fitted to E = −Σ J e·e over pairs of unit vectors, so a positive J favours parallel spins. There are 7 couplings, out to 7.3 Å, which take in those of longer bonds. Of the couplings, 1 is too small to tell from none, and taken as none. The fit misses the energies by 0.00 meV per spin, where those energies span 5.0 meV per spin.", "All of one atom's couplings add up to: Co2 +5.05, Co1 +5.00 meV. In such a sum each counts as positive where it favours this order. In the model, parallel spins lie 5.0 meV per spin above this order, with the structure held.", "In the model this order is stable against every small turn, so no spiral, canting or other order lies lower.", "The magnons are from linear spin-wave theory without anisotropy, and long waves travel at 1.8 km/s in the fastest direction and 0.61 in the slowest.", "The remaining notes are on the crystal's structure and ground state.", "The crystal's structure is within 0.1 Å of space group C2/c.", "The crystal's relaxation began in space group Imma with 22 atoms in the primitive cell, and didn't keep that symmetry.", "Its opposed Co moments are equal, as in an antiferromagnet, and it counts as ferrimagnetic only because no symmetry relates their sites."]}, "run_times": {"this_property": ["r²SCAN+U single point, 16 runs (spin-polarised): from 27 s (22 atoms, 48 k-points) to 3.0 min (44 atoms, 24 k-points) on 16 vCPUs, summing to 25 min.", "UppASD, classical Heisenberg Monte Carlo temperature scan with the model's ground state and spin waves (2 spins and 9 couplings per cell, supercells of some thousands of spins): 21 s on 16 vCPUs (AMD EPYC).", "Together these used 6.8 vCPU-hours."]}}